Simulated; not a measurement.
{"title": "Al(CH₃)₃(g) → Al(CH₃)₂* + CH₃*, at an atom of a step's edge and a top atom bonded to it (bare C and bare Si) on otherwise H-covered 4H-SiC(0001) with bilayer steps", "sort": "dissociative adsorption", "process": "epitaxy on 4H-SiC from the vapour, or its doping, pretreatment or contamination", "equation": "Al(CH₃)₃(g) → Al(CH₃)₂* + CH₃*", "surface": "H-covered 4H-SiC(0001) with bilayer steps: the face that ends in Si, with a strip of the top bilayer, four zigzag chains wide, that runs along ⟨11-20⟩ and repeats every eight. The slab is two atomic layers thinner between the strips. The site is at the edge that ends in atoms with one dangling bond each. At the other edge, a top atom of Si is bonded to the lower terrace, and one of C bears two H. The terraces are far narrower than an off-axis wafer's, and only one of the polytype's two sorts of bilayer is on top. Each dangling bond bears H, except at the reacting site. The site is an atom of a step's edge and a top atom bonded to it (C and Si), which are bare. What it costs to uncover a site isn't counted. In the equation, * marks a group on the surface.", "molecules": ["trimethylaluminium"], "series": [{"series": "dissociative adsorption, as the site changes (reaction: Al(CH₃)₃(g) → Al(CH₃)₂* + CH₃*; crystal: 4H-SiC; face: (0001) with bilayer steps; cover of the other sites: H)", "what_changes": "the site", "here": "at an atom of a step's edge and a top atom bonded to it (bare C and bare Si)"}, {"series": "dissociative adsorption, as the reaction changes (crystal: 4H-SiC; face: (0001) with bilayer steps; cover of the other sites: H; at an atom of a step's edge and a top atom bonded to it (bare C and bare Si))", "what_changes": "the reaction", "here": "Al(CH₃)₃(g) → Al(CH₃)₂* + CH₃*"}, {"series": "dissociative adsorption, as the face changes (reaction: Al(CH₃)₃(g) → Al(CH₃)₂* + CH₃*; crystal: 4H-SiC; cover of the other sites: H; site: an atom of a step's edge and a top atom bonded to it)", "what_changes": "the face", "here": "(0001) with bilayer steps, at an atom of a step's edge and a top atom bonded to it (bare C and bare Si)"}], "method": {"slab": "The slab has 6 atomic layers, and was built at the bulk's r²SCAN+rVV10 lattice constants. Its lowest two layers are held, as is the underside's ending of H. The top's reconstruction and cover were chosen, and weren't tested against others. For this record DFT relaxed all but the 96 held atoms of the slab's 222 (Si₈₀C₈₀H₆₂), in a periodic cell of 12.30 by 21.30 Å at 90° (2.62 nm²) that is 25 Å high.", "dft": "Plane-wave PAW DFT in our DFT code, with a cutoff of 510 eV (around which the plane waves fade out), the single k-point (0.25, 0.25), Gaussian smearing of 0.02 eV and a dipole correction. Each gas is one molecule in a box, at the same cutoff. Structures were converged on r²SCAN+rVV10's own forces, to 0.03 eV/Å unless a doubt says otherwise, by our optimiser, in which a learned potential only chooses the next point. Each energy is then a single point with a search for lower electronic states, magnetic ones included. The values in HSE06-D3(BJ), rev-vdW-DF2, RPBE and ωB97M-V are such single points on r²SCAN+rVV10's structures, and not those methods' own minima or saddles. RPBE has no dispersion term, so can put a state that dispersion binds, as it does a large adsorbed molecule, far too high.", "search": "Paths were searched with the potential PET-MAD (PET-MAD-S 1.6, learned from r²SCAN without spin), with D3(BJ) added. From 2 choices of reacting atoms it relaxed 80 poses with the bonds half made, tried to climb from 13 of them to saddles, and drove the bonds from 10 other starts, and found 8 paths, repeats included. The choices were of these sorts: Al(CH₃)₂ goes to the C atom and CH₃ to the Si atom; Al(CH₃)₂ goes to the Si atom and CH₃ to the C atom. One of the lowest paths was then tried in DFT. A lower path, or another reaction altogether, may exist. Any barrier between the gas and the path's start wasn't searched for in DFT."}, "known_errors": ["This sort of step missed our check against measurements. Against 3 measured activation energies of hydrides' and HCl's sticking on Si(001) and Ge(001), with zero-point terms added and the lowest of our mechanisms for each, r²SCAN+rVV10 was off by 0.33 eV on average (98% of their mean size), and too low in each. On the same structures the error was 0.26 eV (77%) in HSE06-D3(BJ), 0.21 eV (62%) in rev-vdW-DF2, 0.19 eV (57%) in RPBE. An apparent activation energy of sticking is only a rough measure of the saddle's energy from the gas.", "In 94 random steps of this kind, a second search with two to four times the tries found a path more than 0.1 eV lower, or one with no barrier, in 6, where barriers averaged 1.0 eV. Six slower ones hadn't ended, and neither search can find a mechanism that wasn't among its routes.", "On our structures, mostly of non-metals, VASP's single points repeated 133 of r²SCAN+rVV10's barriers to 0.008 eV on average (1% of their mean size), and 159 reaction energies to 0.012 eV (1%). A finer k-mesh moved such values by under 0.01 eV on average (under 1%), and by 0.17 eV at most.", "Energies are electronic ones, extrapolated to no smearing, with no zero-point, thermal or entropy terms and no spin–orbit coupling. They hold for this slab and coverage, and the slab's size wasn't varied for this case."], "doubts": ["Some of these results are doubtful; see the notes after them."], "reacting_bonds": {"site_and_mechanism": "Al(CH₃)₂ goes to the C atom and CH₃ to the Si atom", "bonds_to_form": ["Al223–C30", "C224–Si15"], "bonds_to_break": ["Al223–C224"]}, "outcome": "No barrier was found along this path. DFT followed it downhill to the reacted state. It starts 0.44 eV below the reactants apart, with the gas's nearest atom 2.5 Å from one of the surface's. The gas can also stay whole, as the adsorbed complex, and the barrier from that is unknown.", "values": [{"quantity": "barrier from the path's start to its end", "definition": "No saddle was found, in r²SCAN+rVV10. The other methods didn't test that.", "eV": {"r²SCAN+rVV10": 0.0}}, {"quantity": "adsorption energy", "definition": "The energy of the adsorbed complex less that of the reactants apart. It's negative where the gas binds, before it reacts. Only places near the reacting sites were searched.", "eV": {"r²SCAN+rVV10": -0.45, "HSE06-D3(BJ)": -0.61, "rev-vdW-DF2": -0.45, "RPBE": 0.21, "ωB97M-V": -0.54}, "agreement": "The slab's 4 methods with dispersion agree on the sign, and span 0.16 eV, or 36% of r²SCAN+rVV10's value. RPBE, without dispersion, has the opposite sign to r²SCAN+rVV10."}, {"quantity": "reaction energy", "definition": "The energy of the path's end less that of the reactants apart. It's negative where the step releases energy. The product is the minimum in which this path ends, and may not be the lowest.", "eV": {"r²SCAN+rVV10": -3.49, "HSE06-D3(BJ)": -3.74, "rev-vdW-DF2": -3.27, "RPBE": -2.1, "ωB97M-V": -3.66}, "agreement": "The slab's 4 methods with dispersion agree on the sign, and span 0.47 eV, or 13% of r²SCAN+rVV10's value. RPBE, without dispersion, has the same sign as r²SCAN+rVV10."}], "states": {"about": "All of these are r²SCAN+rVV10's, unless a key names another method. An atom's number is its place in the cell, and a bonded neighbour is any atom within about 1.3 times the sum of the covalent radii, which at a saddle can be a mere contact. Energies count from the surface before the step, with any arriving gas far away. Stiff vibrations are the harmonic ones above 1300 cm⁻¹, of the atoms around the reacting bonds alone. Bader's charges are left out where their basins were doubtful, and on a slab with covalent bonds between like atoms, where their signs can mislead. Löwdin's are on another scale, and are too positive by the electrons that their orbitals miss, as their mean shows. A slab's gap and edges are those of the whole thin slab at its k-points, surface states and underside included, so they aren't the material's own. Those points omit Γ, so they can overstate even the slab's gap, and serve only to compare states. Where a molecule has no bound empty level, its LUMO is a state of its box. The dipole is the whole cell's, and is positive where its positive end is on top.", "in_order": [{"state": "the surface before the step", "is": "a minimum", "bonded_neighbours_Å": {"Si15": "C30 1.73, C31 1.83, C27 1.84", "C30": "Si15 1.73, Si14 1.83, Si46 1.84"}, "loewdin_charges_e": {"Si15": 1.16, "C30": -1.04, "mean of all atoms": 0.04}, "gap_eV": {"r²SCAN+rVV10": 2.05, "HSE06-D3(BJ)": 2.69}, "band_edges_from_the_vacuum_eV": {"r²SCAN+rVV10": {"highest_filled": -5.47, "lowest_empty": -3.43}, "HSE06-D3(BJ)": {"highest_filled": -5.84, "lowest_empty": -3.14}}, "dipole_e_Å": -2.35}, {"state": "the arriving gas", "is": "a molecule of AlC₃H₉", "lengths_Å": {"Al223–C224": 1.95}, "stiff_vibrations_per_cm": [1443, 1447, 3010, 3071, 3097], "bonded_neighbours_Å": {"Al223": "C232 1.95, C228 1.95, C224 1.95", "C224": "H226 1.09, H227 1.09, H225 1.10, Al223 1.95"}, "loewdin_charges_e": {"Al223": 1.21, "C224": -0.89, "mean of all atoms": 0.03}, "homo_lumo_gap_eV": {"r²SCAN+rVV10": 5.76, "HSE06-D3(BJ)": 6.41}}, {"state": "the adsorbed complex", "is": "a minimum off the path, the lowest that was found with the gas whole and none of the step's bonds parted, which may lie at another site", "energy_eV": -0.45, "lengths_Å": {"Al223–C224": 1.96, "Al223–H217": 2.37, "Al223–Si55": 3.88}, "stiff_vibrations_per_cm": [1442, 1446, 2995, 3065, 3097], "bonded_neighbours_Å": {"Si55": "H217 1.51, C91 1.87, C92 1.87, C87 1.88", "H217": "Si55 1.51", "Al223": "C224 1.96, C228 1.96, C232 1.96", "C224": "H225 1.09, H227 1.09, H226 1.10, Al223 1.96"}, "loewdin_charges_e": {"Si55": 1.02, "H217": -0.15, "Al223": 1.12, "C224": -0.87, "mean of all atoms": 0.04}, "gap_eV": {"r²SCAN+rVV10": 2.05, "HSE06-D3(BJ)": 2.7}, "dipole_e_Å": -2.44}, {"state": "the path's start", "is": "no minimum, but the point from which DFT's free relaxation began, as the potential's search placed it", "energy_eV": -0.44, "lengths_Å": {"Al223–C30": 3.88, "C224–Si15": 3.8, "Al223–C224": 1.96}}, {"state": "the path's end", "is": "a minimum", "energy_eV": -3.49, "lengths_Å": {"Al223–C30": 2.02, "C224–Si15": 1.88, "Al223–C224": 3.33}, "stiff_vibrations_per_cm": [1447, 1453, 3019, 3095, 3113], "bonded_neighbours_Å": {"Si15": "C224 1.88, C31 1.88, C30 1.88, C27 1.91", "C30": "Si14 1.88, Si15 1.88, Si46 1.89, Al223 2.02", "Al223": "C232 1.97, C228 1.97, C30 2.02, Si14 2.99", "C224": "H225 1.09, H227 1.09, H226 1.09, Si15 1.88"}, "loewdin_charges_e": {"Si15": 1.13, "C30": -1.05, "Al223": 1.01, "C224": -0.76, "mean of all atoms": 0.04}, "gap_eV": {"r²SCAN+rVV10": 3.35, "HSE06-D3(BJ)": 3.97}, "dipole_e_Å": -2.34, "other_bonds_since_the_reactants": "Si14–Al223 formed"}]}, "structures": {"about": "Positions in Å of the reacting groups and the atoms that hold them, with the vacuum along +z. The slab is periodic in its plane, so two bonded atoms may be printed a cell apart. The minima and saddles are r²SCAN+rVV10's.", "the path's start": "Si14 3.10 8.79 12.74; Si15 6.09 8.80 12.44; C27 6.16 6.98 12.17; C30 4.61 9.65 12.14; C31 7.69 9.64 12.13; Si46 4.61 9.78 10.29; Al223 5.44 10.93 15.71; C224 5.70 9.05 16.21; H225 6.67 8.63 15.94; H226 5.66 9.03 17.31; H227 4.92 8.35 15.88; C228 7.04 12.03 15.44; H229 7.96 11.50 15.72; H230 7.16 12.37 14.41; H231 6.99 12.94 16.05; C232 3.69 11.77 15.86; H233 3.54 12.18 16.87; H234 3.57 12.60 15.17; H235 2.86 11.07 15.69", "the path's end": "Si14 3.07 8.77 12.73; Si15 6.13 8.80 12.79; C27 6.14 7.01 12.14; C30 4.60 9.72 12.18; C31 7.68 9.63 12.12; Si46 4.61 9.76 10.30; Al223 4.45 11.35 13.35; C224 6.16 8.82 14.66; H225 6.99 8.22 15.05; H226 6.30 9.83 15.04; H227 5.24 8.41 15.09; C228 5.94 12.41 14.08; H229 6.96 12.16 13.76; H230 5.79 13.47 13.84; H231 5.90 12.33 15.17; C232 2.89 11.73 14.48; H233 3.24 11.66 15.51; H234 2.58 12.77 14.33; H235 1.99 11.11 14.42"}, "notes_on_the_results": {"doubts": ["Off the path, the search met a minimum at -1.56 eV in r²SCAN+rVV10, in which bonds have already changed (Al223–C228 parted). So there may be an easier way, and no value counts from it."]}, "run_times": ["relaxations with the learned potential PET-MAD and D3(BJ) (222 atoms): 56 s on 8 vCPUs (AMD EPYC).", "search for the step's paths with the learned potential PET-MAD and D3(BJ) (235 atoms): 7,771 s on 16 vCPUs (AMD EPYC).", "r²SCAN+rVV10 relaxation in our DFT code, with the learned potential PET-MAD choosing the steps, 3 runs (222 to 235 atoms): 106 to 352 s each on 16 vCPUs (AMD EPYC, Intel Xeon).", "r²SCAN+rVV10 single point in our DFT code, with a search for lower electronic states, 5 runs (222 to 235 atoms): 154 to 374 s each on 16 vCPUs (AMD EPYC, Intel Xeon).", "r²SCAN+rVV10 relaxation of a molecule in our DFT code, with the learned potential PET-MAD choosing the steps (13 atoms): 23 s on 8 vCPUs (AMD EPYC).", "r²SCAN+rVV10 single point of a molecule in our DFT code, with a search for lower electronic states (13 atoms): 24 s on 8 vCPUs (AMD EPYC).", "r²SCAN+rVV10 search for saddles and their ends in our DFT code, with the learned potential PET-MAD choosing the steps (235 atoms): 528 s on 16 vCPUs (AMD EPYC).", "rev-vdW-DF2 single point of a molecule in our DFT code, with a search for lower electronic states (13 atoms): 16 s on 8 vCPUs (AMD EPYC).", "RPBE single point of a molecule in our DFT code, with a search for lower electronic states (13 atoms): 10 s on 8 vCPUs (AMD EPYC).", "HSE06-D3(BJ) single point of a molecule in our DFT code, with a search for lower electronic states (13 atoms): 24 s on 8 vCPUs (AMD EPYC).", "ωB97M-V single point of a molecule in our DFT code, with a search for lower electronic states (13 atoms): 51 s on 8 vCPUs (AMD EPYC).", "rev-vdW-DF2 single point in our DFT code, with a search for lower electronic states (222 atoms): 166 s on 16 vCPUs (AMD EPYC).", "RPBE single point in our DFT code, with a search for lower electronic states (222 atoms): 123 s on 16 vCPUs (AMD EPYC).", "HSE06-D3(BJ) single point in our DFT code, with a search for lower electronic states (222 atoms): 24 s on one H200.", "ωB97M-V single point in our DFT code, with a search for lower electronic states (222 atoms): 98 s on one H200.", "rev-vdW-DF2 single points on 2 structures in our DFT code, with a search for lower electronic states (235 atoms): 595 s on 16 vCPUs (Intel Xeon).", "RPBE single points on 2 structures in our DFT code, with a search for lower electronic states (235 atoms): 1,707 s on 16 vCPUs (Intel Xeon).", "HSE06-D3(BJ) single points on 2 structures in our DFT code, with a search for lower electronic states (235 atoms): 76 s on one H100.", "ωB97M-V single points on 2 structures in our DFT code, with a search for lower electronic states (235 atoms): 187 s on one H100.", "r²SCAN+rVV10 force constants by finite differences in our DFT code, 3 runs (222 to 235 atoms): 1,225 to 2,103 s each on 16 vCPUs (AMD EPYC).", "r²SCAN+rVV10 force constants by finite differences in our DFT code (13 atoms): 178 s on 8 vCPUs (AMD EPYC)."]}